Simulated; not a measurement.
{"formula": "SrCo2Si2", "space_group": "I4/mmm", "property": "orbital make-up of the electronic states", "method": {"name": "r²SCAN, with Löwdin's projections of the states", "program": "our DFT code", "known_error": "In our tests on 61 crystals, our DFT code and VASP agreed within 0.05 eV on a centre and 1 point on a share nine times in ten, but another choice of orbitals often changes a share by 10 to 60% of itself, and typically moves a centre by 0.1 eV, or by 0.3 for an early metal's d and 0.7 for a metal's p."}, "notes": ["Our DFT code projects the states on free atoms' orbitals, made orthogonal by Löwdin's method, and our own script averages over energy, so counts and shares are approximate.", "A shell's centre is the mean energy of the middle 80% of its filled states, over all its element's atoms, and its marks are the means around their 10% and 90% points. Its count includes its share of the bonds, so a formally empty shell has one too.", "Energies are from the Fermi level, and states are counted down to −12 eV, or −17 for Si 3p. A shell may have gaps between its marks, so its centre is a mean and needn't be a level. Weight in a distant band can pull a mark far out, and the centre too.", "Densities of states are of both spins, and are converged to about 5%, except beside narrow peaks and in dips. Those at the Fermi level are averaged over about 0.1 eV, so beside a steep edge they take in its tail.", "The rest of the states lies in shells that aren't named, such as most elements' outer s, or in no orbital, as between the atoms. Most metals' empty p shells aren't projected on, so their neighbours' counts and shares take in part of that weight.", "The empty d shell of Sr is projected on for the shares, and not for the counts.", "The d shell of Sr is wide enough to take in part of the neighbours' states, so its weight at the Fermi level can be too high."], "values": {"filled_shells": {"Co 3d": {"electrons_per_atom": 8.1, "centre_eV": -2.11, "lower_mark_eV": -3.7, "upper_mark_eV": -1.0}, "Si 3p": {"electrons_per_atom": 3.2, "centre_eV": -3.26, "lower_mark_eV": -5.1, "upper_mark_eV": -1.3}}, "states_at_the_fermi_level_per_eV_per_atom": 0.32, "mean_states_per_eV_per_atom_in_ranges_from_the_fermi_level": {"−1.5 to 0 eV": 0.82, "−0.3 to 0 eV": 0.29, "0 to 0.3 eV": 0.4, "0 to 1.5 eV": 0.58}, "shares_at_the_fermi_level_percent": {"Co 3d": 50, "Si 3p": 25, "Sr 4d": 14, "the rest": 11}, "states_at_the_fermi_level_per_eV_per_atom_of_its_element": {"Sr 4d": 0.22, "Co 3d": 0.39, "Si 3p": 0.2}}, "structure": {"cell": {"a": 3.905, "c": 10.836}, "sites": [["Sr", "2a", 0, 0, 0], ["Co", "4d", 0, 0.5, 0.25], ["Si", "4e", 0, 0, 0.3516]], "relaxed_in": "r²SCAN", "starting_structure": "a calculated one from the Materials Project"}, "ground_state": {"method": "r²SCAN", "program": "our DFT code", "energy_above_hull_meV_per_atom": 0, "magnetic_order": "none"}, "notes_on_the_results": {"notes": ["Within 1.5 eV of the Fermi level the density of states, per eV and atom and averaged over about 0.1 eV, is highest (1.98) at the lower end of that range. Within 1.5 eV of the Fermi level it is lowest (0.29) at −0.15 eV."]}, "run_times": {"this_property": ["Our DFT code, r²SCAN single point with density of states, 2 runs (5 atoms, 10×10×10 k-mesh, 18×18×18 k-mesh for the density of states): 31 to 33 s each on 4 vCPUs (Intel Xeon).", "Of these, the runs added for the analysis of the shells used 2.2 vCPU-minutes.", "Of these, the runs added for the analysis of the Fermi level used 2.1 vCPU-minutes."]}}